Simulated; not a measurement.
{"formula": "BaPbNiF6", "space_group": "P3", "property": "magnetic ground state among collinear orders", "method": {"name": "r²SCAN+U (U = 2.4 eV on Ni)", "program": "dft", "known_error": "On oxides and halides with a U in our tests, it told rightly whether a magnet has a net moment or is an antiferromagnet in 158 of 184, missed measured ordered moments by 0.3 μB on average, and gave an order to 10 of 11 that really have none. Its competing phases and elements may have used any of our builds. Put on one zero, their energies agreed within 0.13 meV per atom in nine of ten, but about one magnetic run in fifty ended in another state."}, "notes": ["The moments are spins alone, and a site's is that within a sphere whose radius is about 0.4 of its atom's shortest bond.", "A label such as F2 counts that element's sites, in the structure's order.", "The values with spin–orbit coupling rest on a further run, with no atom moved and the spins started along c. All the others leave it out.", "In our tests on five chlorides and bromides, the gap in r²SCAN with a U was up to 1.5 eV too narrow. We have tested no fluoride, whose gap may be several eV too narrow.", "With spin–orbit coupling a gap in r²SCAN+U is usually too narrow, so it needn't be nearer the real one than the gap without."], "caution": "Some of these results are doubtful; see the notes after them.", "values": {"magnetic_order": "ferromagnetic", "kind_of_order_is_decided_in_this_method": false, "net_moment_μB_per_formula_unit": 2.0, "magnetisation_T": 0.18, "site_moments_μB": {"Ni": 1.74, "F2": 0.03, "F1": 0.03}, "with_spin_orbit": {"sizes_of_spin_moments_μB": {"Ni": 1.74}, "net_spin_moment_μB_per_formula_unit": 2.0}, "without_it_on_the_same_k_points": {"sizes_of_spin_moments_μB": {"Ni": 1.74}, "net_spin_moment_μB_per_formula_unit": 2.0}, "list_of_orders": [{"order": "spins opposed in all of the Ni–Ni pairs at 4.47 Å and 2/3 at 5.78 Å", "energy_meV_per_magnetic_atom": -0.3}, {"order": "spins opposed in none of the Ni–Ni pairs at 4.47 Å and 2/3 at 5.78 Å", "energy_meV_per_magnetic_atom": -0.3}, {"order": "spins opposed in half of the Ni–Ni pairs at 4.47 Å and 2/3 at 5.78 Å", "energy_meV_per_magnetic_atom": -0.3}, {"order": "parallel spins", "energy_meV_per_magnetic_atom": 0}]}, "structure": {"cell": {"a": 5.78, "c": 4.468}, "sites": [["Ba", "1a", 0, 0, 0], ["Pb", "1b", "1/3", "2/3", 0.4827], ["Ni", "1c", "2/3", "1/3", 0.3002], ["F", "3d", 0.0122, 0.4677, 0.071], ["F", "3d", 0.3239, 0.2163, 0.521]], "relaxed_in": "r²SCAN+U (U = 2.4 eV on Ni)", "starting_structure": "a calculated one from the Alexandria database"}, "ground_state": {"method": "r²SCAN+U", "program": "dft", "energy_above_hull_meV_per_atom": 14}, "notes_on_the_results": {"notes": ["By their coarse meshes of k-points, the list's energies can be several meV off.", "The lowest orders that were compared lie within 1 meV per magnetic atom of each other, so in this method the crystal would order only below about 10 K, if at all, unless other pairs of spins couple more strongly.", "The crystal's relaxation began in space group P1 with 9 atoms in the primitive cell, and ended within 0.03 Å of the higher symmetry of space group P3.", "The magnetic order is undecided, since the lowest states are too close to rank with confidence. One of them has opposed spins and no net moment, and the values are for another.", "No state is clearly lower than this one, of those found from six collinear starts. The list's distances and energies, per Ni, are from rougher runs with fewer k-points, on the structure relaxed from parallel spins. With the two compared states relaxed and with the full k-points, the best other state lies 0.3 meV per Ni lower. That is so slight that parallel spins are shown by convention. The gap depends on the order: in r²SCAN+U and on the same k-points, another state, with opposed spins and no net moment, has a gap that is 0.14 eV wider. The list leaves out further states, from 0.0 up."]}}